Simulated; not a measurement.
{"material": "amorphous SiO₂/largely crystalline HfO₂ with an oxide layer of 75% B and 25% P", "family": "dipole layers between amorphous silica and largely crystalline hafnia", "design": {"dopant": "P", "codopant": "B", "share": 75}, "added_cations_1e14_per_cm2": {"B": 5.44, "P": 1.81}, "method": "Learned potentials made this structure. NEP89 quenched the two films, and PET-MAD relaxed them, and then, with every mass set to 25 u, melted the middle of the stack at 5000 K, held it at 3200 K for 4.5 ps, cooled it to 1400 K in 9 ps and then to 100 K, and relaxed it. r²SCAN at 500 eV (PAW, Γ point, dipole correction) then relaxed it for up to 12 steps, towards 0.12 eV/Å. Atoms tagged 0 stayed where the potentials put them, and those tagged 2 moved as one body. The undoped stacks' and crystalline oxides' values were calculated beforehand in the DFT code, with the same PAW files. A threshold shift is the vacuum step of a blank, which is the same stack with a layer of HfO₂, less this stack's. In trials with P alone, no chain of bonds joined the silica to the hafnia in 3 of 16 cells. The shift of such a cell is that of two separate faces with the oxide between them, and not of a bonded gate stack.", "check_against_measurements": "This method missed its check: for six elements, differences between mean shifts were 0.32 V off, where 0.25 was allowed and predicting no change gives 0.44. That supports a large change's direction, and not its size. The other quantities are unchecked. No measured shift was compared for B. No measured shift was compared for P.", "limits": "There is no silicon channel, gate metal or fixed charge, and the layer was put at the interface by hand. The potentials have no explicit long-range electrostatics. PET-MAD's energies favour large dipoles more than r²SCAN's do, so it probably exaggerates differences between layers. The slab's free faces can set its gap. The melt's height is fixed by an assumed volume for each oxide, which the added thickness mostly repeats.", "note": "This is one small glass. Its step scatters from glass to glass by 0.6 to 1.2 V, depending on the layer, so only the mean of many is a prediction. A state's shares are as the DFT code divides it among the atoms, and another division would give other shares.", "zero_of_the_shifts": "The blank only adds HfO₂ to HfO₂, which should shift nothing, yet its vacuum step lies 0.26 ± 0.05 V from that of the stack with no layer, for an unknown cause. So the zero of these shifts is unsure by about that much, and those from the blank were mostly more negative than the measured ones.", "threshold_shift_of_all_cells_V": {"mean": -0.31, "standard_error": 0.099, "cells": 124, "mean_from_the_stack_with_no_layer": -0.061}, "r2SCAN": {"vacuum_step_hafnia_less_silica_eV": -0.258, "slab_gap_eV": 4.007, "highest_filled_state_shares": {"Si": 0.0, "O": 0.96, "Hf": 0.04, "B": 0.0, "P": 0.0}, "lowest_empty_state_shares": {"Si": 0.0, "O": 0.4, "Hf": 0.59, "B": 0.0, "P": 0.0}, "threshold_shift_V": -1.147, "largest_force_left_eV_per_angstrom": 0.093, "dopants": {"B": {"effective_coordination_number": 2.94, "oxygen_bond_angstrom": 1.371, "share_of_its_oxygens_on_Si": 0.06, "share_of_its_oxygens_on_Hf": 0.75}, "P": {"effective_coordination_number": 3.95, "oxygen_bond_angstrom": 1.535, "share_of_its_oxygens_on_Si": 0.25, "share_of_its_oxygens_on_Hf": 0.5}}, "Si_O_Si_bridges": 46, "oxygens_on_one_Si": 4, "O_O_bonds": 0}, "structure_from_the_learned_potentials": {"cell_angstrom": [10.5, 10.5, 29.0], "elements": "Si O Si O O Si Si O Si O O O O Si O Si O O O O Si O Si O O Si Si Si O O O O Si O O Si O O O Si O O O Si O Si O O O O O O O Si Si O O O O O O O Si Si Si O Si O O Si O O O Hf O O O Hf Hf O Hf O O O O O O O O O O Hf O O O Hf O O O Hf O O O O O Hf O O O Hf O Hf O Hf Hf O Hf O O O O O Hf Hf O Hf Hf O O O Hf O Hf Hf O O Hf O O O Hf O Hf Hf B O O P O O P O B O O B O O O B O O B O O B", "tags": "0000110001101111111110100001111010101101010011010100110011100000000011001221112122121221222111111121221122212212212212111222111122122112212221111111111111111111111111", "positions_angstrom": [[4.75, 7.036, 8.598], [2.42, 5.132, 5.852], [0.911, 1.338, 6.117], [9.968, 1.146, 5.348], [8.402, 0.707, 11.925], [7.306, 5.607, 9.22], [4.015, 5.354, 6.23], [6.361, 6.863, 8.808], [9.177, 10.267, 5.781], [9.974, 7.986, 9.528], [5.705, 0.892, 11.828], [8.077, 5.046, 7.951], [2.088, 3.803, 12.469], [4.34, 0.72, 10.967], [6.308, 4.584, 9.986], [0.714, 8.382, 12.53], [3.134, 4.39, 10.159], [10.352, 7.138, 11.923], [4.552, 0.78, 9.361], [2.006, 8.795, 9.526], [1.744, 4.668, 9.366], [4.184, 5.686, 7.839], [3.056, 8.454, 10.728], [8.884, 2.545, 8.063], [4.571, 6.675, 5.442], [6.017, 2.934, 6.205], [1.333, 4.062, 6.446], [7.124, 1.491, 11.33], [2.219, 7.991, 12.049], [7.931, 7.853, 11.63], [3.767, 9.773, 11.281], [9.097, 10.41, 7.421], [0.595, 3.533, 11.859], [2.568, 8.235, 5.461], [3.34, 1.926, 11.313], [8.727, 3.839, 7.09], [0.192, 9.805, 11.94], [7.064, 1.305, 9.7], [7.56, 3.459, 6.0], [9.244, 7.241, 10.762], [10.188, 4.301, 6.452], [7.222, 3.048, 11.823], [1.618, 2.688, 5.611], [0.97, 7.788, 8.814], [1.442, 6.249, 9.079], [9.954, 0.657, 11.43], [4.386, 8.223, 7.538], [0.243, 1.955, 11.964], [6.209, 0.022, 7.457], [9.89, 0.692, 9.821], [0.701, 8.116, 7.279], [10.209, 9.089, 5.261], [0.575, 4.016, 10.295], [3.362, 3.534, 11.524], [6.171, 10.5, 5.827], [0.667, 1.459, 7.717], [8.547, 5.903, 10.227], [4.78, 3.988, 12.136], [4.103, 7.388, 10.063], [5.818, 1.536, 5.366], [7.659, 10.104, 5.251], [1.819, 3.884, 7.967], [4.148, 8.184, 5.915], [5.887, 1.155, 8.567], [1.2, 8.951, 5.975], [4.926, 4.071, 5.812], [9.696, 1.158, 8.307], [5.078, 9.391, 5.326], [10.117, 4.436, 12.713], [6.254, 4.321, 11.581], [1.77, 10.483, 5.987], [5.759, 2.565, 7.776], [3.492, 8.432, 16.003], [4.36, 2.506, 23.325], [0.359, 9.51, 21.736], [9.524, 6.043, 19.003], [0.659, 2.509, 17.962], [6.099, 9.427, 19.336], [7.026, 7.756, 22.222], [4.348, 8.386, 18.888], [4.362, 6.004, 23.324], [3.216, 0.756, 23.746], [3.518, 5.068, 16.426], [5.659, 7.754, 23.694], [5.899, 4.448, 15.668], [0.362, 6.008, 21.736], [5.61, 9.508, 21.738], [2.8, 2.372, 15.258], [0.407, 4.256, 23.691], [8.136, 2.506, 21.933], [8.138, 6.006, 21.931], [2.035, 2.604, 19.309], [7.01, 7.672, 20.005], [4.022, 3.626, 20.049], [1.43, 4.348, 20.096], [3.85, 6.748, 17.296], [6.099, 10.17, 14.879], [4.461, 0.335, 19.505], [8.466, 4.256, 23.744], [0.948, 6.174, 19.416], [5.607, 2.507, 21.738], [3.218, 7.757, 23.746], [9.057, 2.176, 16.95], [4.378, 0.283, 16.4], [0.356, 2.505, 21.733], [9.611, 2.505, 23.321], [3.215, 4.257, 23.749], [8.88, 8.9, 15.188], [5.657, 4.255, 23.694], [9.614, 9.505, 23.324], [6.861, 0.751, 20.022], [9.611, 6.005, 23.321], [0.41, 0.757, 23.693], [4.615, 5.436, 20.03], [1.775, 4.256, 22.22], [2.888, 9.507, 21.934], [4.221, 3.241, 16.362], [5.61, 6.006, 21.737], [6.753, 4.465, 20.084], [10.067, 6.975, 15.785], [0.566, 4.93, 15.825], [8.468, 0.758, 23.748], [4.362, 9.506, 23.323], [7.025, 0.756, 22.223], [1.67, 7.942, 20.097], [2.829, 9.562, 19.553], [9.593, 5.062, 14.446], [0.541, 1.642, 15.746], [2.885, 2.507, 21.935], [2.889, 6.005, 21.934], [5.382, 2.138, 19.544], [5.658, 0.758, 23.695], [1.774, 0.755, 22.219], [6.961, 8.592, 15.611], [3.054, 6.06, 19.022], [8.137, 9.506, 21.94], [1.776, 7.756, 22.22], [6.041, 2.85, 17.836], [8.468, 7.753, 23.748], [0.409, 7.757, 23.692], [7.024, 4.256, 22.22], [5.497, 5.974, 18.358], [7.58, 5.939, 19.03], [7.414, 3.033, 16.319], [6.443, 5.549, 16.253], [5.792, 1.931, 15.458], [5.96, 6.825, 16.072], [7.291, 7.05, 12.83], [8.367, 3.671, 14.729], [1.861, 0.774, 20.091], [3.107, 9.868, 16.3], [2.218, 0.051, 15.23], [0.594, 6.168, 16.362], [8.372, 6.566, 13.799], [1.362, 6.646, 17.37], [5.452, 0.62, 15.525], [6.628, 5.748, 12.294], [6.357, 7.945, 13.565], [0.505, 8.357, 14.131], [1.846, 1.454, 15.419], [7.613, 5.251, 16.996], [2.339, 9.947, 17.621], [9.98, 8.152, 15.034], [3.51, 2.405, 18.01], [6.794, 9.214, 17.499], [10.417, 2.128, 16.893]]}, "structure_after_r2SCAN": {"cell_angstrom": [10.5, 10.5, 29.0], "elements": "Si O Si O O Si Si O Si O O O O Si O Si O O O O Si O Si O O Si Si Si O O O O Si O O Si O O O Si O O O Si O Si O O O O O O O Si Si O O O O O O O Si Si Si O Si O O Si O O O Hf O O O Hf Hf O Hf O O O O O O O O O O Hf O O O Hf O O O Hf O O O O O Hf O O O Hf O Hf O Hf Hf O Hf O O O O O Hf Hf O Hf Hf O O O Hf O Hf Hf O O Hf O O O Hf O Hf Hf B O O P O O P O B O O B O O O B O O B O O B", "tags": "0000110001101111111110100001111010101101010011010100110011100000000011001221112122121221222111111121221122212212212212111222111122122112212221111111111111111111111111", "positions_angstrom": [[4.75, 7.036, 8.598], [2.42, 5.132, 5.852], [0.911, 1.338, 6.117], [9.968, 1.146, 5.348], [8.399, 0.717, 11.92], [7.305, 5.605, 9.222], [4.015, 5.354, 6.23], [6.361, 6.863, 8.808], [9.177, 10.267, 5.781], [9.97, 7.98, 9.515], [5.703, 0.9, 11.816], [8.077, 5.046, 7.951], [2.098, 3.805, 12.468], [4.337, 0.718, 10.964], [6.306, 4.581, 9.978], [0.689, 8.39, 12.536], [3.128, 4.384, 10.151], [10.346, 7.143, 11.905], [4.555, 0.771, 9.358], [2.002, 8.796, 9.526], [1.736, 4.67, 9.37], [4.184, 5.686, 7.839], [3.045, 8.454, 10.736], [8.884, 2.545, 8.063], [4.571, 6.675, 5.442], [6.017, 2.934, 6.205], [1.333, 4.062, 6.446], [7.122, 1.499, 11.325], [2.198, 8.004, 12.054], [7.916, 7.867, 11.608], [3.763, 9.771, 11.281], [9.097, 10.41, 7.421], [0.595, 3.548, 11.887], [2.568, 8.235, 5.461], [3.337, 1.926, 11.298], [8.727, 3.839, 7.09], [0.184, 9.813, 11.926], [7.064, 1.315, 9.695], [7.56, 3.459, 6.0], [9.231, 7.249, 10.756], [10.188, 4.301, 6.452], [7.224, 3.058, 11.814], [1.618, 2.688, 5.611], [0.97, 7.788, 8.814], [1.447, 6.25, 9.065], [9.949, 0.668, 11.429], [4.386, 8.223, 7.538], [0.242, 1.967, 11.953], [6.209, 0.022, 7.457], [9.885, 0.694, 9.818], [0.701, 8.116, 7.279], [10.209, 9.089, 5.261], [0.567, 4.055, 10.325], [3.361, 3.53, 11.515], [6.171, 10.5, 5.827], [0.667, 1.459, 7.717], [8.547, 5.901, 10.227], [4.779, 3.986, 12.118], [4.092, 7.387, 10.06], [5.818, 1.536, 5.366], [7.659, 10.104, 5.251], [1.819, 3.884, 7.967], [4.148, 8.184, 5.915], [5.887, 1.155, 8.567], [1.2, 8.951, 5.975], [4.926, 4.071, 5.812], [9.696, 1.158, 8.307], [5.078, 9.391, 5.326], [10.132, 4.417, 12.793], [6.253, 4.331, 11.577], [1.77, 10.483, 5.987], [5.759, 2.565, 7.776], [3.384, 8.479, 16.055], [4.284, 2.564, 23.376], [0.284, 9.568, 21.788], [9.425, 6.112, 19.037], [0.507, 2.495, 18.037], [6.018, 9.49, 19.38], [6.95, 7.814, 22.273], [4.265, 8.453, 18.936], [4.287, 6.063, 23.375], [3.141, 0.815, 23.798], [3.412, 5.106, 16.526], [5.583, 7.813, 23.746], [5.77, 4.492, 15.715], [0.286, 6.066, 21.788], [5.534, 9.567, 21.79], [2.696, 2.41, 15.316], [0.331, 4.314, 23.743], [8.06, 2.564, 21.984], [8.062, 6.064, 21.983], [1.89, 2.648, 19.364], [6.92, 7.739, 20.054], [3.941, 3.696, 20.105], [1.335, 4.409, 20.135], [3.751, 6.802, 17.363], [5.953, 10.173, 14.925], [4.381, 0.389, 19.558], [8.39, 4.314, 23.796], [0.846, 6.236, 19.49], [5.532, 2.565, 21.789], [3.142, 7.815, 23.797], [8.93, 2.196, 16.958], [4.266, 0.33, 16.469], [0.281, 2.563, 21.785], [9.536, 2.563, 23.372], [3.14, 4.315, 23.8], [8.811, 8.91, 15.209], [5.582, 4.313, 23.745], [9.539, 9.563, 23.376], [6.777, 0.812, 20.065], [9.535, 6.063, 23.373], [0.334, 0.815, 23.745], [4.523, 5.5, 20.084], [1.699, 4.314, 22.272], [2.812, 9.565, 21.986], [4.107, 3.28, 16.447], [5.535, 6.064, 21.788], [6.68, 4.529, 20.127], [10.01, 6.973, 15.759], [0.389, 4.887, 15.994], [8.393, 0.816, 23.8], [4.286, 9.565, 23.374], [6.949, 0.814, 22.274], [1.585, 8.003, 20.152], [2.741, 9.619, 19.612], [9.524, 5.053, 14.506], [0.439, 1.676, 15.802], [2.81, 2.565, 21.987], [2.813, 6.063, 21.986], [5.287, 2.195, 19.613], [5.582, 0.816, 23.747], [1.699, 0.814, 22.271], [6.881, 8.627, 15.646], [2.961, 6.139, 19.09], [8.061, 9.565, 21.992], [1.701, 7.814, 22.272], [5.921, 2.911, 17.885], [8.392, 7.812, 23.799], [0.333, 7.816, 23.744], [6.948, 4.314, 22.272], [5.402, 6.048, 18.4], [7.48, 6.007, 19.07], [7.29, 3.071, 16.361], [6.341, 5.585, 16.286], [5.692, 1.949, 15.512], [5.89, 6.872, 16.087], [7.278, 7.068, 12.82], [8.209, 3.746, 14.747], [1.79, 0.826, 20.152], [2.997, 9.911, 16.362], [2.118, 0.086, 15.284], [0.469, 6.163, 16.446], [8.374, 6.572, 13.755], [1.235, 6.686, 17.427], [5.332, 0.643, 15.58], [6.607, 5.772, 12.265], [6.338, 7.955, 13.549], [0.433, 8.383, 14.125], [1.746, 1.489, 15.48], [7.502, 5.283, 17.034], [2.233, 9.994, 17.682], [9.908, 8.163, 15.03], [3.372, 2.453, 18.079], [6.711, 9.244, 17.525], [10.293, 2.14, 16.941]]}, "run_times": ["melt and quench of 2 cells with the learned potential PET-MAD, 64 runs (166 atoms): 1,981 to 5,864 s each on 4 vCPUs (AMD EPYC, Intel Xeon).", "r²SCAN relaxation, 127 runs (166 atoms): 99 to 917 s each on 16 vCPUs (AMD EPYC, Intel Xeon).", "HSE06 single point, 4 runs (166 atoms): 399 to 1,049 s each on 16 vCPUs (AMD EPYC, Intel Xeon)."]}